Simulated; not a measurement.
{"formula": "TbSeBr", "space_group": "Pmmn", "property": "effective masses", "method": {"name": "r²SCAN+rVV10 without spin–orbit coupling or phonons, as the bare bands' conductivity masses, averaged over each edge's carriers at 300 K", "program": "Our DFT code and BoltzTraP2 26.3.1", "known_error": "We have no test with 4f electrons in the core, and in our tests against HSE06 with spin–orbit coupling, r²SCAN's mean masses were 8% off for the electrons of 12 semiconductors and 13% off for the holes of nine, which were mostly too light."}, "notes": ["The layers lie in the ab plane.", "A carrier's mass is the harmonic mean over directions.", "The distance to the next band is the least at one k-point, among the states within 0.1 eV of the edge.", "Real 4f levels, which are left out, can lie within the gap, and then take the place of a band edge.", "Values are capped at 50 mₑ. A heavier mass is only rough, and the interpolation's noise can make it far too light.", "The remaining notes are on the crystal's structure and ground state.", "Tb is calculated as trivalent, with its 4f electrons held in the core, so their moment and levels are left out. Its PAW file is pslibrary's, regenerated with an added f projector that was set by agreement with VASP.", "The gap in r²SCAN+rVV10 is usually too narrow, but the 4f levels that are left out, above all Pr's and Tb's, can really lie inside a wide gap, and make the real one narrower still."], "values": {"electron_mass_mₑ": 0.82, "electron_masses_by_direction_mₑ": {"along a": 0.53, "along c": 0.89, "along b": 1.5}, "electron_mass_within_layers_mₑ": 0.78, "electron_density_of_states_mass_mₑ": 1.2, "effective_density_of_conduction_states_at_300_K_per_cm3": 3.2e+19, "conduction_bottom_at": "Γ", "distance_to_the_next_conduction_band_eV": 0.0, "hole_mass_mₑ": 0.72, "hole_masses_by_direction_mₑ": {"along b": 0.39, "along a": 0.62, "along c": "over 50"}, "hole_mass_within_layers_mₑ": 0.48, "hole_density_of_states_mass_mₑ": 2.3, "effective_density_of_valence_states_at_300_K_per_cm3": 8.7e+19, "valence_top_at": "Γ", "distance_to_the_next_valence_band_eV": 0.0}, "structure": {"origin_choice": 2, "cell": {"a": 4.126, "b": 5.637, "c": 7.937}, "sites": [["Tb", "2a", 0.25, 0.25, 0.1464], ["Se", "2b", 0.25, 0.75, 0.105], ["Br", "2b", 0.25, 0.75, 0.6118]], "relaxed_in": "r²SCAN+rVV10", "starting_structure": "a calculated one, made by putting other elements into a structure from the Materials Project or the Crystallography Open Database and relaxing it with the learned potential PET-OMat"}, "ground_state": {"method": "r²SCAN+rVV10", "program": "our DFT code", "energy_above_hull_meV_per_atom": 8, "magnetic_order_without_4f_moments": "none"}, "notes_on_the_results": {"notes": ["Holes, whose edge lies at Γ: 0.39 mₑ along b, 0.62 along a and 71 along c, with a harmonic mean of 0.72. Within the layers the mass runs from 0.39 mₑ along b to 0.62 along a, with a harmonic mean of 0.48. Their density-of-states mass, with all bands and valleys, is 2.29 mₑ. At the edge's own wavevector, the next band lies 0.01 eV lower. Among the states within 0.1 eV of the edge, that vertical distance falls to zero."]}, "run_times": {"this_property": ["Our DFT code, r²SCAN+rVV10 single point with band energies, 2 runs (6 atoms, 48 k-points): 5 s (bands at 1 k-point) and 13 s (bands at 60 k-points) on 4 vCPUs (Intel Xeon).", "Our DFT code, r²SCAN+rVV10 single point with band energies, 5 runs (6 atoms, 48 k-points): from 6 s (bands at 250 k-points) to 17 s (bands at 320 k-points) on 16 vCPUs (Intel Xeon), summing to 61 s.", "BoltzTraP2, band interpolation and Boltzmann transport (6 atoms, 5 bands, 789 irreducible k-points): 32 s on 4 vCPUs (AMD EPYC).", "Together these used 20 vCPU-minutes."]}}